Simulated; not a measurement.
{"formula": "Sr2MnZrO6", "space_group": "Fm-3m", "property": "lattice thermal conductivity", "of": {"temperature_K": 300}, "method": {"name": "harmonic phonons by finite displacements in r²SCAN+U", "program": "Our DFT code for the forces and phonopy 4.13 for the interpolation, with our own scripts for the force constants and sums", "known_error": "In our tests of r²SCAN, 11 of 136 crystals with a measured structure had an imaginary mode, and in 7 crystals whose lowest mode was at 20i to 73i cm⁻¹, VASP's lay within 9 cm⁻¹ of it."}, "notes": ["Its magnetic state has less symmetry than its space group, as has any distortion that comes with it, which can split modes, and where it makes two kinds of one named point, the softer is listed.", "The remaining notes are on the crystal's structure and ground state.", "In our tests on oxides, the gap in r²SCAN with a U missed measured ones by 0.5 eV on average, and was about as often too wide as too narrow.", "r²SCAN+U can choose the wrong magnetic order, or give one to a crystal that really has none."], "caution": "Some of these results are doubtful; see the notes after them.", "values": {"conductivity_W_per_m_K": null}, "structure": {"cell": {"a": 7.918}, "sites": [["Sr", "8c", 0.25, 0.25, 0.25], ["Mn", "4a", 0, 0, 0], ["Zr", "4b", 0.5, 0.5, 0.5], ["O", "24e", 0.2394, 0, 0]], "relaxed_in": "r²SCAN+U (U = 1.7 eV on Mn)", "starting_structure": "a calculated one from the Materials Project"}, "ground_state": {"method": "r²SCAN+U", "program": "our DFT code", "energy_above_hull_meV_per_atom": 0, "magnetic_order": "antiferromagnetic"}, "notes_on_the_results": {"notes": ["No conductivity was calculated, since the Boltzmann equation needs every phonon to be real.", "There are imaginary modes at 3 of the 4 wavevectors that were calculated. The lowest calculated mode is 91i cm⁻¹ at Γ. It has 100% of its kinetic energy on O. O moves furthest. So the crystal would distort at 0 K, unless zero-point motion prevents it. Heat can make such a structure stable, which harmonic phonons can't show.", "The remaining notes are on the crystal's structure and ground state.", "In rougher runs, whose k-points may differ, another magnetic order has nearly the lowest one's energy, and a gap in r²SCAN+U that is about 0.5 eV wider."]}, "run_times": {"this_property": ["Our DFT code, r²SCAN+U single point (20 atoms, 108 k-points, spin-polarised): 25 s on 4 vCPUs (AMD EPYC).", "Our DFT code, r²SCAN+U single point, 29 runs (spin-polarised): from 15 s (20 atoms, 108 k-points) to 52 s (40 atoms, 54 k-points) on 16 vCPUs (AMD EPYC), summing to 16 min.", "Our DFT code, PBEsol+U single point, 2 runs (20 atoms, spin-polarised): 9 s (36 k-points) and 15 s (150 k-points) on 4 vCPUs (AMD EPYC).", "Our DFT code, PBEsol+U relaxation (20 atoms, 36 k-points, spin-polarised, 4 steps): 14 s on 4 vCPUs (AMD EPYC).", "Our DFT code, PBEsol+U single point with band energies (20 atoms, 150 k-points, bands at 48 k-points, spin-polarised): 14 s on 16 vCPUs (AMD EPYC).", "Our DFT code, PBEsol+U single point with band energies (20 atoms, 150 k-points, bands at 8 k-points, spin-polarised): 16 s on 4 vCPUs (AMD EPYC).", "Our DFT code, PBEsol+U DFPT permittivity and Born charges with their ground state (20 atoms, 64 k-points, 240-point k-mesh for the field's response in a reduced basis, spin-polarised): 5.5 min on 16 vCPUs (AMD EPYC).", "phonopy, phonon spectrum and thermal properties from given force constants (10 atoms): 3 s on 4 vCPUs (AMD EPYC).", "phonopy, phonon density of states from given force constants (10 atoms): 2 s on 4 vCPUs (AMD EPYC).", "Together these used 5.8 vCPU-hours."]}}